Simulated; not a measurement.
{"formula": "PdTe2", "space_group": "P-3m1", "property": "relaxed structure and ground state", "method": {"name": "PBE0", "program": "dft", "in_general": "The crystal is relaxed with density functional theory in a plane-wave PAW code, using PBE0, a hybrid functional with a quarter of exact exchange, with spin. DFT starts from a learned potential's guess (PET-MAD or PET-OMat) where that lies near the starting structure, and from the starting structure too where the guess goes far. A few collinear magnetic orders are tried wherever a moment survives, and the relaxation keeps the starting symmetry unless such an order lowers it. All this is at 0 K, for perfectly ordered crystals, without zero-point energy, spin–orbit coupling, a Hubbard U or long-range dispersion forces. Here r²SCAN relaxes each crystal first and searches its magnetic orders. PBE0 then relaxes it again on a coarser k-mesh, and its energy is corrected to the usual mesh by the change that r²SCAN shows between the two. In HSE06, where we tested it, that leaves an error of about 2 meV per atom in an insulator, and up to 20 in a metal. Where both functionals give a crystal no moments and a gap of over 0.15 eV, and r²SCAN shows that the coarser mesh displaces its structure, that is corrected in the same way."}, "notes": ["PBE0 began from r²SCAN's result, and ran on a coarser k-mesh. Its energy is corrected to the usual mesh by the change that r²SCAN shows between the two, which in a metal leaves it uncertain by 5 to 20 meV per atom."], "values": {"volume_Å3_per_atom": 24.68, "density_g_per_cm3": 8.11, "formation_energy_eV_per_atom": -0.37, "band_gap_eV": 0.0, "magnetic_order": "none"}, "structure": {"cell": {"a": 4.05, "c": 5.212}, "sites": [["Pd", "1a", 0, 0, 0], ["Te", "2d", "1/3", "2/3", 0.2579]], "relaxed_in": "PBE0", "starting_structure": "a measured one from the Crystallography Open Database", "before_relaxation": {"space_group": "P-3m1", "cell": {"a": 4.024, "c": 5.113}, "sites": [["Pd", "1a", 0, 0, 0], ["Te", "2d", "1/3", "2/3", 0.2663]]}}, "measured": ["Measured at 113 K: a = 4.024 Å and c = 5.113 Å (Pell et al., Acta Crystallographica C, 1996; COD 2004955). The relaxed volume is 3.3% larger. In the measured cell, the relaxed fractional coordinates put every atom within 0.05 Å of its measured place."], "notes_on_the_results": {"notes": ["Relaxed PdTe₂: space group P-3m1, 3 atoms in the primitive cell, 24.68 Å³ per atom, 8.11 g/cm³", "Neighbours: Pd has 6 Te at 2.70 Å [PdTe₆ octahedron, angles 83 to 97°]. Te has 3 Pd at 2.70 Å.", "The strongest bonds, judged by their lengths, form layers, and the shortest contact between those is Te–Te at 3.44 Å.", "Formation energy: −0.370 eV per atom, from fcc Pd (space group Fm-3m, ferromagnetic in the lowest state that our search found in PBE0, unlike the real metal) and trigonal Te (space group P3_121).", "Magnetism: no moments. No lower state with moments came from a search in r²SCAN, or from a start with high spins in PBE0. PBE0 wasn't started with opposed spins, with which it often opens a gap in a salt whose d levels are partly filled. So such a state may lie lower.", "r²SCAN had relaxed the crystal to 25.05 Å³ per atom.", "Band gap (PBE0): none, so it is a metal."]}, "run_times": {"this_calculation": ["r²SCAN single point, 12 runs: from 4 s (3 atoms, 486 k-points, light settings) to 19 s (3 atoms, 3,328 k-points) on 4 vCPUs, summing to 1.9 min.", "r²SCAN relaxation (3 atoms, 486 k-points, 6 steps): 14 s on 4 vCPUs (Intel Xeon).", "r²SCAN relaxation (3 atoms, 3,328 k-points, 4 steps): 27 s on 16 vCPUs (Intel Xeon).", "r²SCAN+U single point, 11 runs: from 4 s (3 atoms, 525 k-points, spin-polarised, light settings) to 30 s (6 atoms, 288 k-points, spin-polarised, light settings) on 4 vCPUs, summing to 2.7 min.", "PBE0 single point, 4 runs (3 atoms, 288 k-points): from 33 s to 82 s (spin-polarised) on 16 vCPUs, summing to 4.0 min.", "PBEsol+U single point (3 atoms, 36 k-points, spin-polarised): 4 s on 4 vCPUs (Intel Xeon).", "PBE0 relaxation (3 atoms, 288 k-points, 6 steps): 2.1 min on 16 vCPUs (AMD EPYC).", "Together these used 2.1 vCPU-hours."]}}